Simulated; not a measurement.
{"formula": "BaF2", "space_group": "Fm-3m", "property": "the elastic constants, and the bulk, shear and Young's moduli", "method": {"name": "small strains, starting from the crystal as relaxed in revPBE+D3", "program": "our DFT code", "run_in": "revPBE+D3", "as_run": ["Our DFT code strained the relaxed crystal, in revPBE+D3."], "in_general": "The cell is strained slightly along each independent direction, its atoms are relaxed, and the elastic constants are read from the stresses, in the ground state's own method and magnetic order. The moduli are Hill's means for a dense polycrystal at 0 K. They say how a perfect crystal gives at first, and nothing of when it yields or breaks. Our DFT code, VASP or ABINIT gives the forces and stresses, and our own scripts fit the constants to them. Outside our DFT code they also relax the atoms, and they correct VASP's stress for its cutoff."}, "notes": ["Our DFT code strained the relaxed crystal, in revPBE+D3."], "structure": {"cell": {"a": 6.255}, "sites": [["Ba", "4a", 0, 0, 0], ["F", "8c", 0.25, 0.25, 0.25]], "relaxed_in": "revPBE+D3", "starting_structure": "a measured one from the Crystallography Open Database"}, "values": {"bulk_modulus_in_GPa": 51, "shear_modulus_in_GPa": 23, "Young's_modulus_in_GPa": 60}, "notes_on_the_results": {"notes": ["Elastic constants in GPa (atoms relaxed under strains of about 1%): C₁₁ = 83.8, C₁₂ = 35.1, C₄₄ = 21.9.", "A polycrystal, by Hill's mean: bulk modulus 51.3 GPa, shear modulus 22.9 GPa, Young's modulus 59.7 GPa, Poisson's ratio 0.31."]}, "run_times": {"this_calculation": ["Our DFT code, revPBE+D3 relaxation in a fixed cell for the elastic constants, 2 runs (3 atoms, 7×7×7 k-mesh, 3 steps): 3 to 10 s each on 4 vCPUs."]}}